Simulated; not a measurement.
{"formula": "PbSO4", "space_group": "Pnma", "property": "refractive index and optical absorption", "method": {"name": "r²SCAN by independent particles, moved to HSE06's gap, without excitons, local fields, phonons or spin–orbit coupling", "program": "dft", "known_error": "In our tests on 54 crystals with direct gaps over 1.2 eV, it missed the refractive index measured below the gap by 3% on average, while Abbe numbers were about a quarter too high, and absorption near the edge was often only half the measured."}, "notes": ["Local fields would lower the index and the absorption most for light polarised perpendicular to its layers. In our tests on four layered semiconductors, that index less the one within the layers was 0.2 to 0.6 too high, so a large birefringence may be half the real one, and a small one many times too small or of the wrong sign. If p, d or f levels of Pb form a band edge, spin–orbit coupling mixes them, which can brighten a weak or forbidden transition, though not one that parity forbids.", "The onsets share the error of HSE06's gap. In our tests on 56 compounds of Tl, Pb or Bi, HSE06 without spin–orbit coupling missed the measured gap by 0.5 eV on average, and was usually too wide.", "Coordinates of k are in the reciprocal axes of the conventional cell.", "The remaining notes are on the crystal's structure and ground state.", "The gap in r²SCAN is typically 20 to 30% too narrow, by our tests.", "With spin–orbit coupling a gap in r²SCAN is usually too narrow, so it needn't be nearer the real one than the gap without."], "caution": "Some of these results are doubtful; see the notes after them.", "structure": {"cell": {"a": 14.189, "b": 5.238, "c": 4.716}, "sites": [["Pb", "4c", 0.1005, 0.25, 0.2044], ["S", "4c", 0.3651, 0.25, 0.1637], ["O", "4c", 0.27, 0.25, 0.2838], ["O", "4c", 0.3646, 0.25, 0.8505], ["O", "8d", 0.0817, 0.5188, 0.76]], "relaxed_in": "r²SCAN", "starting_structure": "a calculated one from the Materials Project"}, "values": {"refractive_index_at_long_wavelengths": 1.82, "electronic_permittivity": 3.33, "refractive_index_at_589_nm": 1.85, "birefringence_at_long_wavelengths": 0.007, "birefringence_at_589_nm": 0.007, "abbe_number": 42, "onset_of_direct_absorption_at_1_per_μm_eV": 5.9, "onset_above_band_gap_eV": 0.09, "onset_of_direct_absorption_at_10_per_μm_eV": 6.16, "direct_absorption_at_589_nm_per_μm": 0, "efficiency_of_an_ideal_solar_cell_0.5_μm_thick_by_direct_absorption_percent": 0.0}, "measured": ["Measured: refractive index 1.8823 (anglesite, at 589 nm, anisotropic crystal).", "Measured: refractive index 1.8823 (anglesite, at 589 nm, single value).", "Measured: refractive index 1.89 (anglesite, at 589 nm).", "Measured: size of the birefringence 0.017 (anglesite, at 589 nm, gamma minus alpha).", "Measured: size of the birefringence 0.017 (anglesite, single crystal, at 589 nm, natural gem crystal)."], "ground_state": {"method": "r²SCAN", "program": "dft", "energy_above_hull_meV_per_atom": 33, "magnetic_order": "none"}, "notes_on_the_results": {"notes": ["Every transition is moved up by 0.95 eV, which makes the least direct gap 5.88 eV, as in HSE06. The band gap in HSE06 is 5.81 eV, and without phonons nothing is absorbed between the two.", "The transition across r²SCAN's least direct gap, at a point near k = (0, 0, 0.44), is weak: its Kane energy 2|p|²/m is 0.67 eV, as a mean over polarisations (1.5 along a, 0.00 along b and 0.51 along c). That is summed over the 2 transitions within about 0.03 eV of the lowest. The first transition at that point whose mean Kane energy is 1 eV or more lies 0.30 eV higher.", "The polarisations' onsets lie close together: their spread, from where one reaches 1 per μm to where all do, is 0.07 eV.", "Up to 13 eV, the mean ε₂, smoothed, has peaks of 4.7 at 8.0 eV, 4.7 at 8.7 eV, 3.0 at 11.6 eV and 2.9 at 12.3 eV.", "Spin–orbit coupling, which is left out, narrows the least direct gap by 0.64 eV, and may move the onsets by as much.", "The remaining notes are on the crystal's structure and ground state.", "The crystal's relaxation moved far from the starting structure.", "The crystal lies 33 meV per atom above another structure of this formula, a measured one (COD 9015524) in space group Pnma too but with its atoms arranged differently."]}, "run_times": {"this_property": ["HSE06 single point with band energies (24 atoms, 18 k-points, bands at 7 k-points): 21 s on 16 vCPUs (AMD EPYC).", "r²SCAN single point with independent-particle optics, 2 runs (24 atoms, 50 k-points): 29 s (1 k-point for the optics, 47 empty bands) and 9.7 min (74 empty bands) on 4 vCPUs (AMD EPYC).", "Together these used 46 vCPU-minutes."]}}